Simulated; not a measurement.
{"formula": "Ba2CdUS5", "space_group": "Cmc2_1", "property": "orbital make-up of the electronic states", "method": {"name": "r²SCAN+rVV10, with Löwdin's projections of the states", "program": "our DFT code", "known_error": "In our tests on 61 crystals, our DFT code and VASP agreed within 0.05 eV on a centre and 1 point on a share nine times in ten, but another choice of orbitals often changes a share by 10 to 60% of itself, and typically moves a centre by 0.1 eV, or by 0.3 for an early metal's d and 0.7 for a metal's p."}, "notes": ["Our DFT code projects the states on free atoms' orbitals, made orthogonal by Löwdin's method, and our own script averages over energy, so counts and shares are approximate.", "A shell's centre is the mean energy of the middle 80% of its filled states, over all its element's atoms, and its marks are the means around their 10% and 90% points. Its count includes its share of the bonds, so a formally empty shell has one too.", "In our tests against measurement (in arXiv:1505.05245 and arXiv:2007.11150), r²SCAN put the d states of Zn and Cd 1.6 to 3.2 eV too high.", "Energies are from the valence-band top, and states are counted down to −12 eV, or −17 for Ba 5p, Cd 4d, U 6d and S 3p. A shell may have gaps between its marks, so its centre is a mean and needn't be a level. Weight in a distant band can pull a mark far out, and the centre too.", "In reality the 5f states of U are much changed by spin–orbit coupling and by correlation, which are left out, so their figures are only a rough guide.", "The shares of the highest filled and the lowest empty state are means over any states that are degenerate with them. Those within 0.3 eV can differ, since a flatter band nearby can outweigh that state.", "The rest of the states lies in shells that aren't named, such as most elements' outer s, or in no orbital, as between the atoms. Most metals' empty p shells aren't projected on, so their neighbours' counts and shares take in part of that weight.", "The empty d shell of Ba is projected on for the shares, and not for the counts.", "The d shells of Ba and U are wide enough to take in part of the neighbours' states, so their weight in the filled states can be too high.", "These states are calculated without spin–orbit coupling, which would split Ba 5p.", "The remaining notes are on the crystal's structure and ground state.", "A partly filled 5f shell has several states in r²SCAN, and a calculation can end in one that is up to 0.1 eV per atom above the lowest, with another gap and another ranking of the magnetic orders.", "The ground state's moments on uranium are the spins alone, without the orbital moments that spin–orbit coupling brings. The real moments on uranium, and their order, may be quite different, or they may vanish.", "r²SCAN puts the filled 5f levels of uranium too high and the empty ones too low, so the real gap may be much wider than r²SCAN's.", "With spin–orbit coupling a gap in r²SCAN+rVV10 is usually too narrow, so it needn't be nearer the real one than the gap without.", "r²SCAN+rVV10 can choose the wrong magnetic order, or give one to a crystal that really has none."], "caution": "The crystal's structure or ground state is in some doubt; see the notes after the results.", "structure": {"cell": {"a": 4.196, "b": 17.789, "c": 12.864}, "sites": [["Ba", "4a", 0, 0.1093, 0], ["Ba", "4a", 0, 0.1286, 0.3771], ["Cd", "4a", 0, 0.4578, 0.2377], ["U", "4a", 0, 0.2073, 0.673], ["S", "4a", 0, 0.0569, 0.6315], ["S", "4a", 0, 0.2867, 0.0358], ["S", "4a", 0, 0.3079, 0.3131], ["S", "4a", 0, 0.3553, 0.685], ["S", "4a", 0, 0.4952, 0.9159]], "relaxed_in": "r²SCAN+rVV10", "starting_structure": "a calculated one from the Alexandria database"}, "values": {"filled_shells": {"Ba 5p": {"electrons_per_atom": 6.0, "centre_eV": -13.01, "lower_mark_eV": -13.8, "upper_mark_eV": -11.8}, "Cd 4d": {"electrons_per_atom": 10.0, "centre_eV": -8.82, "lower_mark_eV": -9.1, "upper_mark_eV": -8.6}, "U 6d": {"electrons_per_atom": 2.4, "centre_eV": null, "lower_mark_eV": null, "upper_mark_eV": -2.5}, "U 5f": {"electrons_per_atom": 2.9, "centre_eV": -1.1, "lower_mark_eV": -2.8, "upper_mark_eV": -0.3}, "S 3p": {"electrons_per_atom": 5.0, "centre_eV": -2.83, "lower_mark_eV": -4.4, "upper_mark_eV": -1.8}}, "shares_within_0.3_eV_of_the_valence_band_top_percent": {"U 5f": 81, "S 3p": 13, "U 6d": 3, "Ba 5d": 2, "the rest": 2}, "shares_within_0.3_eV_of_the_conduction_band_bottom_percent": {"U 5f": 82, "S 3p": 10, "Ba 5d": 3, "U 6d": 1, "the rest": 3}, "shares_of_the_highest_filled_state_percent": {"U 5f": 80, "S 3p": 18, "Ba 5d": 1, "the rest": 1}, "shares_of_the_lowest_empty_state_percent": {"U 5f": 81, "S 3p": 10, "Ba 5d": 4, "U 6d": 1, "the rest": 4}, "other_spins_edge_below_the_valence_band_top_eV": 1.37, "other_spins_edge_above_the_conduction_band_bottom_eV": 0.49, "top_and_bottom_have_opposite_spins": false}, "ground_state": {"method": "r²SCAN+rVV10", "program": "our DFT code", "energy_above_hull_meV_per_atom": 2, "magnetic_order": "ferromagnetic", "kind_of_order_is_decided_in_this_method": false}, "notes_on_the_results": {"notes": ["Part of U 6d lies far down, among the s bands, which pull its lower mark down to −13.1 eV, and can pull its centre too, which comes out at −5.18 eV, so neither is given as a value.", "The highest energy at which Ba 5p holds most of the states is −12.70 eV, with no empty range between that and the next filled states.", "The remaining notes are on the crystal's structure and ground state.", "The magnetic order is undecided, since the lowest states are too close to rank with confidence."]}, "run_times": {"this_property": ["Our DFT code, r²SCAN+rVV10 single point with density of states, 2 runs (18 atoms, 147 k-points, 980-point k-mesh for the density of states, spin-polarised): 10 to 12 min each on 16 vCPUs (Intel Xeon).", "Of these, the runs added for the analysis of the shells (methods run: r²SCAN+rVV10) used 3.3 vCPU-hours.", "Of these, the runs added for the analysis of the band edges (methods run: r²SCAN+rVV10) used 2.7 vCPU-hours.", "A calculation may also rest on runs that weren't added for it."]}}